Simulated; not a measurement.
{"formula": "Al2O3", "space_group": "R-3c", "property": "a dopant's or impurity's charge states, levels and formation energy", "of": {"defect": "interstitial Mn"}, "series": ["Guests between the atoms in Al2O3 (R-3c)", "Mn between the atoms in different crystals"], "results": {"r²SCAN": {"method": {"name": "r²SCAN supercell at one k-point, searched from several starting structures in PBEsol, with more supplied afterwards, corrected for its size, and set against HSE06's band edges, with the energies of the states that are stable or nearly so from a larger supercell of 190 atoms", "program": "VASP 6.6.1 for the supercells and the alignment of the band edges, and our DFT code for the host's permittivities, gap in HSE06 and competing phases, with our own scripts for the search, the relaxations and the size correction", "known_error": "As it's run here, against 10 measured levels of interstitials (all in Si or Ge), this method was 0.08 eV off on average, or 7% of the gap (18% at worst), where guessing mid-gap is 27% off. Any that it didn't find in the gap (2) count as at its edge. That passed our mark. The tests of the method as it's run here weren't blind: the calculation, and our rules for which values count, were refined after results on those cases had been seen, though nothing was fitted to them. Formation energies were checked only for 8 interstitial 3d metals in Si, and were 0.43 eV (16%) from measured ones on average, and mostly too low.", "formation_energies": "They are VASP's, all lowered by 0.10 eV, which is our DFT code's difference from it on single points at a charge of +2, each with its own elements. That is because VASP's PAW files here are lighter. At a charge of +4 the shifted energy still lies about 0.20 eV above our DFT code's."}, "values": {"host_band_gap_in_HSE06_eV": 8.11, "stable_charges": [4, 3, 2, 1, 0], "further_charges_may_be_stable": true, "transition_levels": [{"charges": "+4/+3", "above_valence_band_eV": 1.87, "below_conduction_band_eV": 6.24}, {"charges": "+3/+2", "above_valence_band_eV": 2.94, "below_conduction_band_eV": 5.17}, {"charges": "+2/+1", "above_valence_band_eV": 5.01, "below_conduction_band_eV": 3.1}, {"charges": "+1/0", "above_valence_band_eV": null, "below_conduction_band_eV": null}], "formation_energy_with_fermi_level_at_valence_band_top_eV": {"+4": -7.7, "+3": -5.83, "+2": -2.89, "+1": 2.12, "0": null, "-1": 17.17, "-2": 24.77, "-3": 33.57}, "formation_energy_with_fermi_level_in_mid_gap_eV": 5.22, "growth_for_these_energies": {"favours_the_defect": "most", "chemical_potentials_from_elements_at_0_K_eV": {"Mn": 0.0}, "in_equilibrium_with": ["elemental Mn"]}, "unpaired_electrons": {"+4": 3, "+3": 2, "+2": 5, "+1": 0, "0": 1}, "capture_of_a_carrier": {"charge_before": 4, "captures": "electron", "zero_phonon_line_eV": 6.24, "relaxation_energy_eV": 1.49, "mean_phonon_energy_meV": null, "huang_rhys_factor": null, "classical_barrier_to_nonradiative_capture_eV": null, "emission_peak_if_radiative_eV": 4.75, "emission_width_at_300_K_eV": null}}, "bader_charges": {"method": "Bader's partition of r²SCAN's density in our DFT code, on VASP's structures and spins, in units of e. They are usually much smaller than formal charges.", "by_the_cell's_charge": {"+4": {"guest": 2.02, "nearest_neighbours": [{"element": "O", "count": 6, "mean_charge": -1.5, "in_the_perfect_crystal": -1.73}]}, "+3": {"guest": 1.53, "nearest_neighbours": [{"element": "Al", "count": 2, "mean_charge": 2.59, "in_the_perfect_crystal": 2.6}, {"element": "O", "count": 6, "mean_charge": -1.57, "in_the_perfect_crystal": -1.73}]}, "+2": {"guest": 1.5, "nearest_neighbours": [{"element": "O", "count": 5, "mean_charge": -1.68, "in_the_perfect_crystal": -1.73}]}, "+1": {"guest": 0.59, "nearest_neighbours": [{"element": "Al", "count": 2, "mean_charge": 2.57, "in_the_perfect_crystal": 2.6}, {"element": "O", "count": 6, "mean_charge": -1.68, "in_the_perfect_crystal": -1.73}]}}}, "second_code": {"method": "Our DFT code repeated the stable states in r²SCAN as single points on VASP's structures and spins, with its own PAW files and its own energies of the elements. It then searched each for a lower electronic state, with the spin free and the atoms held. The structures, the band edges, any change in a larger supercell and any hydrogen-like estimate are taken from the first calculation, so those aren't checked. For a localised carrier only the closed shell at its structure was repeated, since its energy is taken from that.", "levels_above_valence_band": {"(+4/+3)": {"VASP_eV": 1.87, "dft_eV": 1.93, "difference_as_percent_of_the_gap": 0.8}, "(+3/+2)": {"VASP_eV": 2.94, "dft_eV": 3.08, "difference_as_percent_of_the_gap": 1.7}, "(+2/+1)": {"VASP_eV": 5.01, "dft_eV": 5.03, "difference_as_percent_of_the_gap": 0.3}}, "formation_energy_from_the_elements_in_mid_gap": {"VASP_eV": 5.33, "dft_eV": 5.22, "difference_as_percent": -1.9}, "search_by_charge": {"+4": "It found no state more than 0.05 eV lower.", "+3": "It found no state more than 0.05 eV lower.", "+2": "It found no state more than 0.05 eV lower.", "+1": "It found no state more than 0.05 eV lower."}}}, "HSE06": {"method": {"name": "HSE06 supercell at one k-point, with the atoms relaxed from where r²SCAN left them after a search in PBEsol, and also from where the other hybrid did, and from the structures that were supplied afterwards, and corrected for its size, with r²SCAN's changes of energy in a larger supercell of 190 atoms", "program": "Our DFT code, after the semilocal runs in VASP 6.6.1, with our own scripts for the search, the relaxations and the size correction", "known_error": "As it's run here, against 9 measured levels of interstitials (all in Si or Ge), this method was 0.13 eV off on average, or 12% of the gap (28% at worst), where guessing mid-gap is 26% off. Any that it didn't find in the gap (2) count as at its edge. That missed our pass mark, since it lacked over a fifth of the levels. It gave no value for 1 more. The tests of the method as it's run here weren't blind: the calculation, and our rules for which values count, were refined after results on those cases had been seen, though nothing was fitted to them."}, "values": {"host_band_gap_eV": 8.12, "stable_charges": [4, 3, 2, 1, -2], "further_charges_may_be_stable": true, "transition_levels": [{"charges": "+4/+3", "above_valence_band_eV": 1.55, "below_conduction_band_eV": 6.57}, {"charges": "+3/+2", "above_valence_band_eV": 2.35, "below_conduction_band_eV": 5.77}, {"charges": "+2/+1", "above_valence_band_eV": 5.36, "below_conduction_band_eV": 2.76}, {"charges": "+1/-2", "above_valence_band_eV": 7.46, "below_conduction_band_eV": 0.66}], "capture_of_a_carrier": {"charge_before": 4, "captures": "electron", "zero_phonon_line_eV": 6.57, "relaxation_energy_eV": 1.38, "mean_phonon_energy_meV": null, "huang_rhys_factor": null, "classical_barrier_to_nonradiative_capture_eV": null, "emission_peak_if_radiative_eV": 5.19, "emission_width_at_300_K_eV": null}}}, "DD-RSH-CAM": {"method": {"name": "DD-RSH-CAM supercell at one k-point, with the atoms relaxed from where r²SCAN left them after a search in PBEsol, and also from where the other hybrid did, and from the structures that were supplied afterwards, and corrected for its size, with r²SCAN's changes of energy in a larger supercell of 190 atoms", "program": "Our DFT code, after the semilocal runs in VASP 6.6.1, with our own scripts for the search, the relaxations and the size correction", "known_error": "As it's run here, against 9 measured levels of interstitials (all in Si or Ge), this method was 0.23 eV off on average, or 20% of the gap (54% at worst), and mostly too high, where guessing mid-gap is 26% off. Any that it didn't find in the gap (2) count as at its edge. That missed our pass mark, since it lacked over a fifth of the levels. It gave no value for 1 more. The tests of the method as it's run here weren't blind: the calculation, and our rules for which values count, were refined after results on those cases had been seen, though nothing was fitted to them."}, "values": {"host_band_gap_eV": 9.99, "stable_charges": [4, 2, 1, -1, -2], "further_charges_may_be_stable": true, "transition_levels": [{"charges": "+4/+2", "above_valence_band_eV": 2.46, "below_conduction_band_eV": 7.53}, {"charges": "+2/+1", "above_valence_band_eV": 7.9, "below_conduction_band_eV": 2.09}, {"charges": "+1/-1", "above_valence_band_eV": 8.83, "below_conduction_band_eV": 1.16}, {"charges": "-1/-2", "above_valence_band_eV": 9.2, "below_conduction_band_eV": 0.79}]}}}, "agreement": "The functionals r²SCAN, HSE06 and DD-RSH-CAM agree that this defect can turn positive (a donor level), but not on whether it can also turn negative (an acceptor level): in r²SCAN it is stable at a charge of +4, +3, +2, +1 and 0; in HSE06 at +4, +3, +2, +1 and −2; in DD-RSH-CAM at +4, +2, +1, −1 and −2. A level counts here however deep it is, and needn't dope the crystal. Further charges may be stable in each. Of the levels that can be compared, (+2/+1) differs most: r²SCAN, HSE06 and DD-RSH-CAM put it 62%, 66% and 79% of the way up their gaps, and differ by 17% of the gap. Levels that aren't settled in r²SCAN are left out of this comparison, and may differ more. These results aren't independent: they share the structures that were supplied, the hybrids otherwise start from r²SCAN's structures and spins, or from each other's, and try no other charge, and r²SCAN takes HSE06's band edges. At a charge of +1 their spins differ, with a net moment of 0 μB in r²SCAN, 0 μB in HSE06 and 4 μB in DD-RSH-CAM. At a charge of 0 their spins differ, with a net moment of 1 μB in r²SCAN, 1 μB in HSE06 and 3 μB in DD-RSH-CAM. At a charge of −1 their spins differ, with a net moment of 2 μB in r²SCAN, 4 μB in HSE06 and 4 μB in DD-RSH-CAM.", "formation_energy_from_the_elements_in_mid_gap": {"about": "The guest comes from its element at 0 K, and any atom that it replaces returns to its own, so no compound limits their chemical potentials. The Fermi level is in the middle of HSE06's gap, and each method has its own lowest charge there. The elements have r²SCAN's structures and magnetic orders in each method, but for weak moments and moves worth under 0.05 eV, and any change that r²SCAN found in a larger supercell is added in each. Unless it's noted otherwise, the r²SCAN and rev-vdW-DF2 values are VASP's, shifted by our DFT code's difference from it on single points in r²SCAN. The HSE06 value comes from the same code and supercells as its levels, with no dispersion forces. The rev-vdW-DF2 value comes from single points in VASP on r²SCAN's structures and spins, at each charge within 0.5 eV of the lowest in r²SCAN. HSE06's and rev-vdW-DF2's formation energies haven't been checked against measurements. HSE06's value rests on elemental Mn, and a hybrid is poorly suited to a magnetic metal.", "r²SCAN": {"program": "VASP, shifted towards our DFT code", "charge": 2, "energy_eV": 5.22}, "HSE06": {"program": "our DFT code", "charge": 2, "energy_eV": 4.56, "by_charge_with_fermi_level_at_valence_band_top_eV": {"+4": -7.46, "+3": -5.91, "+2": -3.56, "+1": 1.8, "−2": 24.17}}, "rev-vdW-DF2": {"program": "VASP, shifted towards our DFT code", "charge": 2, "energy_eV": 6.38}, "agreement": {"on_the_sign": "they agree", "spread_eV": 1.82, "spread_as_percent_of_the_mean_size": 34}}, "explaining_quantities": {"about": "These are for the first supercell, and the charges that came out stable, except those whose energy is only an estimate. Each functional relaxes from the last one's structure, and stops once it's predicted to gain under 8 meV more (16 in r²SCAN, after its first step), so distances may be a few hundredths of an Å off its own minimum, or still the last one's. One k-point can split bonds that should be equal, by as much as 6% for a soft centre in a narrow gap, and so a splitting of that size doesn't show a real distortion. A guest's move off its site may be false too. Orbitals are Kohn–Sham ones at the supercell's one k-point, which misses the band edges, and count from that functional's own valence-band top with no correction for the cell's charge, so they aren't transition levels. The nearest atoms needn't all be bonded.", "host_band_edges_on_r²SCAN's_structure_with_the_mean_potentials_aligned": {"r²SCAN": {"valence_band_top_eV": 0.0, "conduction_band_bottom_eV": 7.15}, "HSE06": {"valence_band_top_eV": -0.88, "conduction_band_bottom_eV": 7.23}}, "host_static_permittivity_in_r²SCAN_principal_values": [9.4, 9.4, 11.4], "r²SCAN": {"moments_and_shares": "within VASP's atomic spheres", "by_charge": {"+4": {"nearest_atoms_Å": {"O": [1.82, 1.86, 1.88, 1.93, 1.93, 2.03]}, "largest_move_of_a_host_atom_Å": 2.77, "the_cell's_moment_μB": 3, "moment_on_the_guest_μB": 2.83, "highest_filled_orbital": {"eV": -0.29, "percent_on_the_guest": 3}, "lowest_empty_orbital": {"eV": 2.46, "percent_on_the_guest": 64}}, "+3": {"nearest_atoms_Å": {"O": [1.91, 1.91, 1.91, 1.91, 1.91, 1.91], "Al": [2.26, 2.26]}, "largest_move_of_a_host_atom_Å": 0.34, "the_cell's_moment_μB": 2, "moment_on_the_guest_μB": 1.86, "highest_filled_orbital": {"eV": 1.63, "percent_on_the_guest": 81}, "lowest_empty_orbital": {"eV": 3.23, "percent_on_the_guest": 89}}, "+2": {"nearest_atoms_Å": {"O": [1.92, 1.97, 2.02, 2.16, 2.21, 2.35]}, "largest_move_of_a_host_atom_Å": 2.76, "the_cell's_moment_μB": 5, "moment_on_the_guest_μB": 4.46, "highest_filled_orbital": {"eV": 3.19, "percent_on_the_guest": 74}, "lowest_empty_orbital": {"eV": 6.69, "percent_on_the_guest": 94}}, "+1": {"nearest_atoms_Å": {"O": [2.03, 2.03, 2.03, 2.03, 2.03, 2.03], "Al": [2.17, 2.17]}, "largest_move_of_a_host_atom_Å": 0.24, "the_cell's_moment_μB": 0, "highest_filled_orbital": {"eV": 4.49, "percent_on_the_guest": 92}, "lowest_empty_orbital": {"eV": 7.37, "percent_on_the_guest": 87}}, "0": {"is_settled": false, "nearest_atoms_Å": {"O": [2.06, 2.06, 2.08, 2.08, 2.2, 2.2], "Al": [2.13, 2.13]}, "largest_move_of_a_host_atom_Å": 0.23, "percent_of_the_trapped_carrier_on_the_guest": 87}}}, "HSE06": {"moments_and_shares": "Hirshfeld's and Voronoi's, in our DFT code", "by_charge": {"+4": {"nearest_atoms_Å": {"O": [1.81, 1.85, 1.87, 1.92, 1.92, 2.01]}, "largest_move_of_a_host_atom_Å": 2.77, "the_cell's_moment_μB": 3, "moment_on_the_guest_μB": 2.81, "highest_filled_orbital": {"eV": -0.31, "percent_on_the_guest": 0}, "lowest_empty_orbital": {"eV": 3.84, "percent_on_the_guest": 57}}, "+3": {"nearest_atoms_Å": {"O": [1.9, 1.9, 1.9, 1.9, 1.9, 1.9], "Al": [2.27, 2.27]}, "largest_move_of_a_host_atom_Å": 0.35, "the_cell's_moment_μB": 2, "moment_on_the_guest_μB": 1.81, "highest_filled_orbital": {"eV": 0.97, "percent_on_the_guest": 66}, "lowest_empty_orbital": {"eV": 5.1, "percent_on_the_guest": 79}}, "+2": {"nearest_atoms_Å": {"O": [1.93, 1.97, 2.02, 2.16, 2.21, 2.35]}, "largest_move_of_a_host_atom_Å": 2.77, "the_cell's_moment_μB": 5, "moment_on_the_guest_μB": 4.42, "highest_filled_orbital": {"eV": 2.65, "percent_on_the_guest": 60}, "lowest_empty_orbital": {"eV": 8.53, "percent_on_the_guest": 70}}, "+1": {"nearest_atoms_Å": {"O": [2.02, 2.02, 2.02, 2.02, 2.02, 2.02], "Al": [2.18, 2.18]}, "largest_move_of_a_host_atom_Å": 0.26, "the_cell's_moment_μB": 0, "highest_filled_orbital": {"eV": 4.21, "percent_on_the_guest": 81}, "lowest_empty_orbital": {"eV": 8.94, "percent_on_the_guest": 2}}, "-2": {"nearest_atoms_Å": {"O": [2.1, 2.12, 2.23, 2.26, 2.42], "Al": [2.18, 2.3, 2.34, 2.41]}, "largest_move_of_a_host_atom_Å": 1.42, "the_cell's_moment_μB": 3, "moment_on_the_guest_μB": 2.83, "highest_filled_orbital": {"eV": 5.7, "percent_on_the_guest": 58}, "lowest_empty_orbital": {"eV": 8.66, "percent_on_the_guest": 46}}}}, "DD-RSH-CAM": {"moments_and_shares": "Hirshfeld's and Voronoi's, in our DFT code", "by_charge": {"+4": {"nearest_atoms_Å": {"O": [1.82, 1.85, 1.86, 1.9, 1.92, 1.99]}, "largest_move_of_a_host_atom_Å": 2.77, "the_cell's_moment_μB": 3, "moment_on_the_guest_μB": 3.0, "highest_filled_orbital": {"eV": -0.33, "percent_on_the_guest": 0}, "lowest_empty_orbital": {"eV": 5.92, "percent_on_the_guest": 56}}, "+2": {"nearest_atoms_Å": {"O": [1.95, 1.99, 2.03, 2.15, 2.21, 2.32]}, "largest_move_of_a_host_atom_Å": 2.77, "the_cell's_moment_μB": 5, "moment_on_the_guest_μB": 4.52, "highest_filled_orbital": {"eV": 1.79, "percent_on_the_guest": 46}, "lowest_empty_orbital": {"eV": 10.84, "percent_on_the_guest": 2}}, "+1": {"nearest_atoms_Å": {"O": [2.08, 2.08, 2.08, 2.08, 2.08, 2.08], "Al": [2.2, 2.2]}, "largest_move_of_a_host_atom_Å": 0.28, "the_cell's_moment_μB": 4, "moment_on_the_guest_μB": 3.62, "highest_filled_orbital": {"eV": 5.35, "percent_on_the_guest": 62}, "lowest_empty_orbital": {"eV": 10.81, "percent_on_the_guest": 3}}, "-1": {"nearest_atoms_Å": {"O": [2.07, 2.11, 2.13, 2.19, 2.24], "Al": [2.2, 2.39, 2.58]}, "largest_move_of_a_host_atom_Å": 1.34, "the_cell's_moment_μB": 4, "moment_on_the_guest_μB": 3.85, "highest_filled_orbital": {"eV": 5.49, "percent_on_the_guest": 20}, "lowest_empty_orbital": {"eV": 10.49, "percent_on_the_guest": 32}}, "-2": {"nearest_atoms_Å": {"O": [2.11, 2.16, 2.17, 2.2, 2.37], "Al": [2.2, 2.38, 2.42, 2.49]}, "largest_move_of_a_host_atom_Å": 1.49, "the_cell's_moment_μB": 3, "moment_on_the_guest_μB": 3.52, "highest_filled_orbital": {"eV": 6.86, "percent_on_the_guest": 38}, "lowest_empty_orbital": {"eV": 10.73, "percent_on_the_guest": 10}}}}}, "structure": {"host": {"relaxed_in": "r²SCAN", "relaxed_by": "our DFT code", "cell": {"a": 4.759, "c": 12.996}, "sites": [["Al", "12c", 0, 0, 0.1481], ["O", "18e", 0.3064, 0, 0.25]], "starting_structure": "a measured one from the Crystallography Open Database"}, "defect_in_r²SCAN": {"supercell_vectors_Å": [[-4.759, -8.244, 0.0], [-9.519, 0.0, 0.0], [-4.759, -2.748, -8.664]], "the_16_nearest_atoms_from_the_guest_by_charge_Å": {"+4": [["O", -0.75, 1.42, 0.86], ["O", 1.64, -0.18, 0.87], ["O", 0.71, 1.19, -1.28], ["O", -1.45, -0.08, -1.27], ["O", -0.82, -1.51, 0.88], ["O", 0.72, -1.44, -1.24], ["Al", -0.02, -0.04, -2.69], ["Al", -0.01, 2.73, -0.43], ["Al", -0.01, -2.82, -0.18], ["Al", 2.47, -1.41, -0.45], ["Al", -2.48, -1.41, -0.44], ["O", 1.43, 2.67, 0.89], ["O", -3.09, -0.19, 0.88], ["Al", 2.37, 1.35, 1.74], ["Al", -2.4, 1.31, 1.74], ["O", 1.51, -2.75, 0.88]], "+3": [["O", -0.83, -1.34, -1.07], ["O", -1.58, 0.05, 1.07], ["O", -0.75, 1.39, -1.07], ["O", 0.75, -1.39, 1.07], ["O", 0.83, 1.34, 1.07], ["O", 1.58, -0.05, -1.07], ["Al", 0.0, 0.0, 2.26], ["Al", 0.0, 0.0, -2.26], ["Al", -2.45, -1.43, 0.25], ["Al", 2.45, 1.43, -0.25], ["Al", 0.01, -2.84, -0.25], ["Al", -0.01, 2.84, 0.25], ["Al", -2.47, 1.41, -0.25], ["Al", 2.47, -1.41, 0.25], ["O", 1.65, -2.61, -1.07], ["O", -1.65, 2.61, 1.07]], "+2": [["O", -0.99, 1.52, -0.65], ["O", -0.69, -1.73, -0.64], ["O", 1.91, -0.11, -0.66], ["O", -1.43, -0.04, 1.62], ["O", 0.87, 1.23, 1.62], ["O", 0.97, -1.44, 1.58], ["Al", -2.3, 1.32, 0.72], ["Al", 0.07, -0.03, 2.81], ["Al", 2.46, -1.43, 0.47], ["Al", 2.45, 1.38, 0.75], ["Al", 0.0, -2.84, 0.72], ["O", -3.01, 0.04, -0.61], ["Al", 0.06, 2.71, -1.46], ["Al", -2.31, -1.44, -1.46], ["O", 1.72, 2.53, -0.6], ["O", 0.79, 1.38, -2.73]], "+1": [["O", 0.93, 1.43, 1.1], ["O", 1.7, -0.09, -1.1], ["O", 0.77, -1.52, 1.1], ["O", -0.78, 1.52, -1.11], ["O", -0.93, -1.43, -1.11], ["O", -1.71, 0.09, 1.1], ["Al", 0.0, 0.0, 2.17], ["Al", -0.01, 0.0, -2.17], ["Al", 2.41, 1.4, -0.25], ["Al", 2.42, -1.39, 0.24], ["Al", -0.01, 2.79, 0.24], ["Al", 0.01, -2.79, -0.25], ["Al", -2.42, -1.4, 0.24], ["Al", -2.43, 1.39, -0.25], ["O", 1.45, 2.74, -1.09], ["O", 3.1, 0.12, 1.08]], "0, not settled": [["O", -0.78, 1.56, -1.1], ["O", 0.78, -1.56, 1.1], ["O", 1.76, -0.1, -1.1], ["O", -1.76, 0.1, 1.1], ["Al", 0.02, 0.04, 2.13], ["Al", -0.02, -0.04, -2.13], ["O", -1.02, -1.55, -1.19], ["O", 1.02, 1.55, 1.18], ["Al", 2.41, -1.37, 0.24], ["Al", -2.41, 1.37, -0.24], ["Al", 0.0, -2.77, -0.26], ["Al", 0.0, 2.77, 0.26], ["Al", -2.4, -1.4, 0.22], ["Al", 2.4, 1.41, -0.22], ["O", -1.45, -2.75, 1.08], ["O", 1.45, 2.75, -1.08]]}}}, "notes": {"on all the methods": ["Charges from +5 to −3 were calculated, in a supercell of 80 atoms whose images lie 9.5 Å apart. There, at one mean-value k-point, away from Γ, VASP relaxed 102 defect structures with PBEsol, and then, with r²SCAN, the best at each charge that the defect held. A relaxation stops, often at its first step in the second functional, once it is predicted to gain under 4 meV more in the first or 8 meV in the second (16 after its first step), and that gain is counted. One that runs out of steps may have up to 50 meV left. The size correction (after Kumagai and Oba) uses a static permittivity of 9.4 to 11.4 by axis. Of the structures in PBEsol, 52 began from random places, at charges of +4, +3, +2, +1 and −2. Where PBEsol left other forms near the best there, the lowest few were relaxed in r²SCAN too. Last, four in PBEsol began from the best structure of a nearby charge. That stage found no clearly lower state that is counted. After all that, two more structures were supplied, since other runs of ours suggested a lower state or a further stable charge. At +4 there was one that we had reached by relaxations, at this charge or others, from a structure that our searches by DFT had found for another guest in this crystal. At +2 there was one that we had reached by relaxations, at this charge or others, in a further search of spins on some of the structures that this study had found in PBEsol. Each was relaxed in r²SCAN in the first supercell and, if it was sound there, in the larger one, which decides. That lowered r²SCAN's own state by 0.60 eV at +4 and 0.20 eV at +2. Each form that we had reached so was also tried in PBEsol at any nearby charge where it seemed promising, and only the best were supplied.", "But for what was supplied, only its likeliest places and some random ones were calculated, so a lower one may have been missed.", "A guest that takes a host atom's site, and leaves that atom between the others, can count as this defect too, but the search often misses such forms. The values aren't compared with those of the two as separate defects, which may cost less.", "At a charge of +4 and +2 it has in effect taken one Al's site in the first supercell, so the atom without a site is the host's.", "Only the nearest neighbours are listed, so longer bonds may be left out.", "Every value leaves out spin–orbit coupling, which in r²SCAN hardly changes the host's gap.", "The host was relaxed with its symmetry kept. On a coarser k-mesh that both codes took, VASP's gap with the supercell's PAW files differs from our DFT code's in HSE06 by −0.025 eV (−0.3%), and in DD-RSH-CAM by −0.117 eV (−1.2%). The conduction-band bottom is set by our DFT code's gap, so depths below it from VASP's cells would change by as much against VASP's own.", "DD-RSH-CAM's share of exact exchange comes from the electronic permittivity in r²SCAN, and wasn't made self-consistent. Fitted to the screening in the random-phase approximation on r²SCAN's bands, its inverse range is 1.56 Å⁻¹.", "The search can still miss a lower structure. In 91 settled defects of a random sample, twelve further random starting structures at each charge that they held lowered the least energy at some Fermi level by over 0.1 eV in 11, in r²SCAN's first supercell. The median of those falls was 0.4 eV (17% of the gap), and the largest 1.9 eV. Counting unstable charges too, 27 of 424 states fell by over 0.1 eV. This record's values include no such further random structures.", "To scale any error here, 0.1 eV is 1.2% of this crystal's gap in HSE06. The tests and other runs of ours that the methods' notes cite mostly used earlier builds of the programs."], "on r²SCAN": ["Aligned by the mean electrostatic potential, HSE06's valence-band top lies 0.88 eV below r²SCAN's, and its conduction-band bottom 0.07 eV above r²SCAN's, whose gap is 7.15 eV with the supercell's settings. Unless it is said below, a deep level stays put while those edges move, so its depth changes by that edge's shift.", "With r²SCAN, VASP also relaxed the states that are stable or nearly so in a larger supercell, of 190 atoms whose images lie 12.7 Å apart, and corrected them likewise. That changed their energies by −0.21 eV at +4, −0.05 eV at +3, +0.03 eV at +2, −0.01 eV at +1, −0.06 eV at 0 with the electron trapped and −0.26 eV at −2. The results include those changes, while the structures and the relaxation that follows a capture are the first cell's. Any other charge takes the change of the nearest one that was repeated without a trapped carrier. Counting from the valence-band top, the first cell alone gave (+4/+3) at 1.71 eV; (+3/+2) at 2.86 eV; (+2/+1) at 5.05 eV; (+1/0) at 6.44 eV. Not all of that is settled. A still larger cell might move (+4/+3) by up to as much again, either way.", "It isn't known whether the defect can turn negative.", "At a charge of +3, with two unpaired electrons and 95% of the atoms' spin on one Mn, it has 6 O at 1.91 Å and 2 Al at 2.26 Å. At a charge of +2, with five unpaired electrons and 94% of the atoms' spin on one Mn, it has 5 O at 1.92 to 2.21 Å, and one Al atom has moved 2.8 Å away from it. At a charge of +4, with three unpaired electrons and 95% of the atoms' spin on one Mn, it has 6 O at 1.82 to 2.03 Å, and one Al atom has moved 2.8 Å away from it. At a charge of +1, it has 6 O at 2.03 Å and 2 Al at 2.17 Å. At a charge of 0 the defect has the localised electron. 87% of its orbital is on one Mn. The Mn's 6 bonds to O, of 2.03 Å, lengthen by between 0.03 and 0.17 Å.", "At a charge of +4 the defect can capture an electron from the conduction-band bottom, which frees 6.24 eV. The atoms then rearrange, by 20.8 amu^½ Å in mass-weighted distance, and give 1.49 eV to phonons, so the emission peaks at 4.75 eV. Of that relaxation, 0.39 eV is the correction for the cell's size, mostly for the ions' polarisation beyond it. The motion and its forces are only those within the cell. An atom moves by 1.5 Å or more, even to the nearest copy of the final structure. Any error in HSE06's gap passes into these energies. So this capture's relaxation may include a step from one well to another, which one pair of parabolas doesn't describe, and no phonon energy, Huang–Rhys factor, barrier or width is given. This isn't the light of a transition within Mn's own d or f shells, which wasn't calculated. In our tests of an earlier version of this method in GaN, emission peaks were 0.15 to 0.9 eV too low, or 4 to 26% of its gap. The guest has a host atom's site at a charge of +4 but not at +3, so the zero-phonon line and any relaxation energy include that rearrangement, which a capture may not bring about.", "At a charge of +5 at least one starting structure didn't settle, or moved atoms too far out for this cell, and is left out. Where Mn has a partly filled d or f shell, its levels are less sure, since r²SCAN misplaces such a shell.", "At a charge of 0 the electron settles deeply on Mn, whose empty levels r²SCAN may put far too low, so that charge's energy and levels aren't settled.", "These numbers aren't settled, and are only for information. With the Fermi level at the valence-band top, the formation energy came out at 8.52 eV at a charge of 0. A localised carrier's energy is from an orbital of the distorted cell without it, and moves with its band edge from r²SCAN to HSE06. Counted from the valence-band top, the runs put the level (+1/0) at 6.40 eV.", "No formation energy is given at a charge of +5, where the spin that lay lowest in PBEsol had some of its charge in a band, so that the one that was kept may be an excited state.", "With the Fermi level less than 1.94 eV above the valence-band top its energy is below zero, so it would form until it had pushed the Fermi level back.", "The size correction reaches 4.2 eV in the first supercell, so the energy at a charge of +4 and +3 is less sure. HSE06 often makes so wide a gap too narrow, by a few tenths of an eV or, in the widest, by over 2 eV, so levels may lie further from one edge or both than is given, and one just inside the true gap may be missed. The edges' error also passes into the formation energies of charged states, and of those with a shallow or localised carrier.", "The chemical potentials rest on energies at 0 K in r²SCAN, by our DFT code, of the elements, the host and any competing phases, each relaxed within its symmetry and searched for lower magnetic states in small cells. Those phases were picked from lists of known and predicted crystals by earlier calculations and learned potentials' estimates, so one may have been missed. Unmeasured cells that seem to be only the host with a little of the guest weren't counted."], "on HSE06": ["Our DFT code then relaxed the perfect cell and 19 of the defect's structures in HSE06, on the same lattice. The perfect cell's atoms hardly moved. The valence-band top and the gap of 8.12 eV are HSE06's by our DFT code for the crystal's own cell, whose atoms were relaxed likewise, but on a k-mesh and with its symmetry kept. That widened the gap by 0.01 eV.", "At each structure's end our DFT code searched for a lower electronic state, with the net spin free. The atoms were held in that search, so it can miss a state that is lower only once they have moved. For the states that count it found none more than 0.03 eV lower.", "At a charge of +5 the defect was also relaxed from the structure and spin that it has in DD-RSH-CAM, which gave the state that counts, whose gain on relaxing is from there. At a charge of −1 the defect was also relaxed from the structure and spin that it has in DD-RSH-CAM, which gave the state that counts, whose gain on relaxing is from there. At a charge of +1 the defect was also relaxed from the structure and spin that it has in DD-RSH-CAM, which gave no clearly lower state that it holds tightly. Last, this hybrid relaxed the defect straight from each supplied structure. At +4 and +2 that gave the state that counts, whose gain on relaxing is from there.", "With r²SCAN, VASP also relaxed the states that are stable or nearly so in a larger supercell, of 190 atoms whose images lie 12.7 Å apart, and corrected them likewise. That changed their energies by −0.21 eV at +4, −0.05 eV at +3, +0.03 eV at +2, −0.01 eV at +1, −0.06 eV at 0 and −0.26 eV at −2. HSE06 wasn't run in that cell, and its energies at those charges are given the same changes. A still larger cell might move a level by up to as much again, either way. Any other charge takes the change of the nearest one that was repeated without a trapped carrier. Where its own electron is spread and not trapped, that state takes the change of the one without it.", "As the Fermi level rises through the gap, the defect's charge goes from +4 to +3, then +2, then +1, then −2. (+4/+3) lies 1.55 eV above the valence-band top and 6.57 eV below the conduction-band bottom. (+3/+2) lies 2.35 eV above the valence-band top and 5.77 eV below the conduction-band bottom. (+2/+1) lies 5.36 eV above the valence-band top and 2.76 eV below the conduction-band bottom. (+1/−2) lies 7.46 eV above the valence-band top and 0.66 eV below the conduction-band bottom. It takes more than one electron at once (negative U), and there the charge 0 lies 0.10 eV higher and −1 lies 0.04 eV higher.", "Counting from the valence-band top, the study from r²SCAN's energies, in HSE06's gap of 8.11 eV on r²SCAN's structure, has (+4/+3) at 1.87 eV; (+3/+2) at 2.94 eV; (+2/+1) at 5.01 eV; (+1/0) at 6.40 eV. That study's energy at a charge of 0 isn't plain r²SCAN's, whose self-interaction tends to spread a carrier. The trapped electron's energy is taken from its orbital, as calculated in the same structure without that carrier. Not all of that study's levels are settled.", "At a charge of +3, with two unpaired electrons and 90% of the atoms' spin on one Mn, it has 6 O at 1.90 Å and 2 Al at 2.27 Å. At a charge of +4, with three unpaired electrons and 93% of the atoms' spin on one Mn, it has 6 O at 1.81 to 2.01 Å, and one Al atom has moved 2.8 Å away from it. At a charge of +2, with five unpaired electrons and 88% of the atoms' spin on one Mn, it has 6 O at 1.93 to 2.35 Å, and one Al atom has moved 2.8 Å away from it. At a charge of +1, it has 6 O at 2.02 Å and 2 Al at 2.18 Å. At a charge of −2, with three unpaired electrons and 87% of the atoms' spin on one Mn, it has 5 O at 2.10 to 2.42 Å and 4 Al at 2.18 to 2.41 Å, and one O atom has moved 1.4 Å away from it.", "The defect's own relaxation in HSE06 gained 0.05 eV at +5, 0.02 eV at +4, 0.01 eV at +3, 0.01 eV at +2, 0.01 eV at +1, 0.00 eV at 0, 0.11 eV at −1, 0.05 eV at −2 and 0.52 eV at −3. With self-interaction taken out, the study in r²SCAN traps an electron 1.71 eV from the conduction-band bottom, at a charge of 0. Methods can differ by half an eV or more on such a carrier, even on one structure.", "At a charge of +4 the defect can capture an electron from the conduction-band bottom, which frees 6.57 eV. The atoms then rearrange, by 20.8 amu^½ Å in mass-weighted distance, and give 1.38 eV to phonons, so the emission peaks at 5.19 eV. Of that relaxation, 0.35 eV is the correction for the cell's size, mostly for the ions' polarisation beyond it. The motion and its forces are only those within the cell. An atom moves by 1.5 Å or more, even to the nearest copy of the final structure. Any error in HSE06's gap passes into these energies. So this capture's relaxation may include a step from one well to another, which one pair of parabolas doesn't describe, and no phonon energy, Huang–Rhys factor, barrier or width is given. This isn't the light of a transition within Mn's own d or f shells, which wasn't calculated. This hybrid's light, as it's calculated here, wasn't checked against measurement. The guest has a host atom's site at a charge of +4 but not at +3, so the zero-phonon line and any relaxation energy include that rearrangement, which a capture may not bring about.", "At a charge of +5 at least one starting structure didn't settle, or moved atoms too far out for this cell, and is left out. Where Mn has a partly filled d or f shell, its levels are less sure, since its starting structures and spins come mostly from semilocal functionals, and a hybrid too can misplace such a shell.", "No starting structure in the search itself put a second electron into the first one's distortion, so a state with two may lie lower than any here, which would deepen its level or add one.", "HSE06 often makes so wide a gap too narrow, by a few tenths of an eV or, in the widest, by over 2 eV, so levels may lie further from one edge or both than is given, and one just inside the true gap may be missed."], "on DD-RSH-CAM": ["Our DFT code then relaxed the perfect cell and 21 of the defect's structures in DD-RSH-CAM, on the same lattice. The perfect cell's atoms hardly moved. The valence-band top and the gap of 9.99 eV are DD-RSH-CAM's by our DFT code for the crystal's own cell, whose atoms were relaxed likewise, but on a k-mesh and with its symmetry kept. That widened the gap by 0.01 eV. DD-RSH-CAM's share of exact exchange falls from 100% at short range to 32% at long range, which is the inverse of the crystal's electronic permittivity, and is half way between at 0.3 Å.", "At each structure's end our DFT code searched for a lower electronic state, with the net spin free. The atoms were held in that search, so it can miss a state that is lower only once they have moved. At a charge of +1 the state that counts is that search's, with four unpaired electrons, and lies 0.82 eV below the state with no net spin from which the search began, which is part of its gain on relaxing. At a charge of 0 the state that counts is that search's, with three unpaired electrons, and lies 0.45 eV below the state with one unpaired electron from which the search began, which is part of its gain on relaxing.", "At a charge of 0 the defect was also relaxed from the structure and spin that it has in HSE06, which gave no clearly lower state that it holds tightly. At a charge of +1 the defect was also relaxed from the structure and spin that it has in HSE06, which gave no clearly lower state that it holds tightly. Last, this hybrid relaxed the defect straight from each supplied structure. At +4 and +2 that gave the state that counts, whose gain on relaxing is from there.", "With r²SCAN, VASP also relaxed the states that are stable or nearly so in a larger supercell, of 190 atoms whose images lie 12.7 Å apart, and corrected them likewise. That changed their energies by −0.21 eV at +4, −0.05 eV at +3, +0.03 eV at +2, −0.01 eV at +1, −0.06 eV at 0 and −0.26 eV at −2. DD-RSH-CAM wasn't run in that cell, and its energies at those charges are given the same changes. A still larger cell might move a level by up to as much again, either way. Any other charge takes the change of the nearest one that was repeated without a trapped carrier. Where its own electron is spread and not trapped, that state takes the change of the one without it.", "As the Fermi level rises through the gap, the defect's charge goes from +4 to +2, then +1, then −1, then −2. (+4/+2) lies 2.46 eV above the valence-band top and 7.53 eV below the conduction-band bottom. It takes more than one electron at once (negative U), and there the charge +3 lies 0.33 eV higher. (+2/+1) lies 7.90 eV above the valence-band top and 2.09 eV below the conduction-band bottom. (+1/−1) lies 8.83 eV above the valence-band top and 1.16 eV below the conduction-band bottom. It takes more than one electron at once (negative U), and there the charge 0 lies 0.90 eV higher. (−1/−2) lies 9.20 eV above the valence-band top and 0.79 eV below the conduction-band bottom.", "Counting from the valence-band top, the study from r²SCAN's energies, in HSE06's gap of 8.1 eV, has (+4/+3) at 1.87 eV; (+3/+2) at 2.94 eV; (+2/+1) at 5.01 eV; (+1/0) at 6.40 eV. That puts (+4/+3) 6.24 eV, (+3/+2) 5.17 eV, (+2/+1) 3.10 eV and (+1/0) 1.71 eV below HSE06's conduction-band bottom. That study's energy at a charge of 0 isn't plain r²SCAN's, whose self-interaction tends to spread a carrier. The trapped electron's energy is taken from its orbital, as calculated in the same structure without that carrier. Not all of that study's levels are settled.", "At a charge of +4, with three unpaired electrons and 95% of the atoms' spin on one Mn, it has 6 O at 1.82 to 1.99 Å, and one Al atom has moved 2.8 Å away from it. At a charge of +2, with five unpaired electrons and 91% of the atoms' spin on one Mn, it has 6 O at 1.95 to 2.32 Å, and one Al atom has moved 2.8 Å away from it. At a charge of +1, with four unpaired electrons and 90% of the atoms' spin on one Mn, it has 6 O at 2.08 Å and 2 Al at 2.20 Å. At a charge of −1, with four unpaired electrons and 89% of the atoms' spin on one Mn, it has 5 O at 2.07 to 2.24 Å and 2 Al at 2.20 to 2.39 Å, and one O atom has moved 1.3 Å away from it. At a charge of −2, with three unpaired electrons and 81% of the atoms' spin on one Mn, it has 5 O at 2.11 to 2.37 Å and 4 Al at 2.20 to 2.49 Å, and one O atom has moved 1.5 Å away from it.", "The defect's own relaxation in DD-RSH-CAM gained 1.28 eV at +5, 0.05 eV at +4, 0.06 eV at +3, 0.03 eV at +2, 0.83 eV at +1, 0.49 eV at 0, 0.65 eV at −1, 0.38 eV at −2 and 0.84 eV at −3. With self-interaction taken out, the study in r²SCAN traps an electron 1.71 eV from the conduction-band bottom, at a charge of 0. Methods can differ by half an eV or more on such a carrier, even on one structure.", "The following capture's numbers are only for information, and aren't settled, since one of its two states isn't counted as stable. At a charge of +4 the defect can capture an electron from the conduction-band bottom, which frees 7.19 eV. The atoms then rearrange, by 20.9 amu^½ Å in mass-weighted distance, and give 1.18 eV to phonons, so the emission peaks at 6.01 eV. Of that relaxation, 0.34 eV is the correction for the cell's size, mostly for the ions' polarisation beyond it. The motion and its forces are only those within the cell. An atom moves by 1.5 Å or more, even to the nearest copy of the final structure. Any error in DD-RSH-CAM's gap passes into these energies. So this capture's relaxation may include a step from one well to another, which one pair of parabolas doesn't describe, and no phonon energy, Huang–Rhys factor, barrier or width is given. This capture is at the level (+4/+3), 2.80 eV above the valence-band top and 7.19 eV below the conduction-band bottom. That isn't among the levels above, since the state at a charge of +3 misses being stable by 0.33 eV where it comes nearest. In that state, with two unpaired electrons and 93% of the atoms' spin on one Mn, it has 6 O at 1.89 Å and 2 Al at 2.28 Å. The guest has a host atom's site at a charge of +4 but not at +3, so the zero-phonon line and any relaxation energy include that rearrangement, which a capture may not bring about.", "At a charge of +5 at least one starting structure didn't settle, or moved atoms too far out for this cell, and is left out. Where Mn has a partly filled d or f shell, its levels are less sure, since its starting structures and spins come mostly from semilocal functionals, and a hybrid too can misplace such a shell.", "No starting structure in the search itself put a second electron into the first one's distortion, so a state with two may lie lower than any here, which would deepen its level or add one.", "In our tests on oxides of Zn, Cd or main-group metals, DD-RSH-CAM's gap was usually wider than the measured one, in nine of them by 0.7 eV on average. So this gap may be too wide, and levels may lie nearer one edge or both than is given."]}, "run_times": ["HSE06 single point, with a search for lower states, in our DFT code (80 atoms): 145 s on 8 vCPUs (AMD EPYC).", "HSE06 relaxation, with a search for lower states, in our DFT code (80 atoms): 60 s on 8 vCPUs (AMD EPYC).", "HSE06 band edges of the host in our DFT code (10 atoms): 10 s on 16 vCPUs (AMD EPYC).", "HSE06 relaxation of the host's own cell in our DFT code (10 atoms): 27 s on 8 vCPUs (Intel Xeon).", "HSE06 band edges of the host in our DFT code (10 atoms): 23 s on 8 vCPUs (AMD EPYC).", "HSE06 relaxation, with a search for lower states, in our DFT code, 18 runs (80 to 81 atoms): 12 to 37 s each on one H200.", "DD-RSH-CAM single point, with a search for lower states, in our DFT code (80 atoms): 190 s on 8 vCPUs (AMD EPYC).", "DD-RSH-CAM relaxation, with a search for lower states, in our DFT code (80 atoms): 142 s on 8 vCPUs (AMD EPYC).", "DD-RSH-CAM band edges of the host in our DFT code (10 atoms): 16 s on 16 vCPUs (AMD EPYC).", "DD-RSH-CAM relaxation of the host's own cell in our DFT code (10 atoms): 128 s on 8 vCPUs (Intel Xeon).", "DD-RSH-CAM band edges of the host in our DFT code (10 atoms): 110 s on 8 vCPUs (Intel Xeon).", "DD-RSH-CAM relaxation, with a search for lower states, in our DFT code, 20 runs (80 to 81 atoms): 14 to 74 s each on one H200.", "HSE06 relaxation, with a search for lower states, in our DFT code, 2 runs (81 atoms): 24 to 27 s each on one H100.", "HSE06 single point, with a search for lower states, in our DFT code (81 atoms): 28 s on one H100.", "DD-RSH-CAM relaxation, with a search for lower states, in our DFT code, 2 runs (81 atoms): 28 to 35 s each on one H100.", "DD-RSH-CAM single point, with a search for lower states, in our DFT code (81 atoms): 45 s on one H100.", "HSE06 single point of a reference in our DFT code (29 atoms): 1,838 s on 8 vCPUs (AMD EPYC).", "r²SCAN single point, with a search for lower states, in our DFT code, 6 runs (80 to 81 atoms): 40 to 142 s each on 8 vCPUs (AMD EPYC, AMD EPYC 9755, Intel Xeon).", "r²SCAN single point of a reference in our DFT code (29 atoms): 104 s on 8 vCPUs (AMD EPYC)."]}